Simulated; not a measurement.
{"formula": "Y6Ni2Bi", "space_group": "Immm", "property": "optical response and colour of a metal", "method": {"name": "r²SCAN", "program": "dft", "known_error": "In our tests on 21 metals, its reflectance near 633 nm missed the measured one by 4 percentage points in the median, but by 19 to 28 in copper, TiN and AuAl₂, and in an earlier test by 38 in VN."}, "notes": ["The spectrum is that of independent particles, without local fields or spin–orbit coupling. The free electrons' damping isn't calculated, but taken as 0.1 eV. The transitions between bands are smeared by 0.1 eV, and their lifetimes, which would smooth peaks and dips, are left out.", "A reflectance is a flat surface's at normal incidence, and the colour is that of its mirror reflection in daylight. They and ε are means over polarisations. The film is free-standing and has that mean ε, and the sunlight is AM1.5G. The sphere is far smaller than the wavelength, and a value for a range is a mean over photon energy.", "The lowest plasmon is taken as the first energy at which ε₁ rises through zero with an ε₂ under 2, or under 5 if that zero is sharp. The strongest peak of energy loss can lie far higher. Over 8 eV ε₁ often grazes zero, so the plasmon can be many eV wide, and another zero could have counted. Its energy hasn't been tested against measurement."], "structure": {"cell": {"a": 9.374, "b": 9.989, "c": 10.176}, "sites": [["Y", "8l", 0, 0.2868, 0.2208], ["Y", "8m", 0.1908, 0, 0.1739], ["Y", "8n", 0.3002, 0.3203, 0], ["Ni", "4g", 0, 0.1353, 0], ["Ni", "4i", 0, 0, 0.3747], ["Bi", "2b", 0, 0.5, 0.5], ["Bi", "2d", 0.5, 0, 0.5]], "relaxed_in": "r²SCAN", "starting_structure": "a calculated one from the Alexandria database"}, "values": {"unscreened_plasma_energy_of_free_electrons_eV": 1.47, "least_unscreened_plasma_energy_over_polarisations_eV": 1.41, "polarisation_of_plasmon_and_onset": "none, as they are those of the mean ε", "lowest_plasmon_eV": 12.86, "interband_onset_eV": null, "reflectance_percent": {"450 nm": 48, "550 nm": 47, "633 nm": 48, "650 nm": 49}, "permittivity_at_633_nm": {"ε1": 0.53, "ε2": 15}, "interband_ε2": {"0.5 eV": 69, "0.75 eV": 44, "1 eV": 34, "1.25 eV": 23, "1.5 eV": 19, "2 eV": 14, "3 eV": 12, "5 eV": 5.9}, "colour_CIELAB": {"L*": 74, "a*": 1, "b*": -1, "C*": 2}, "sunlight_absorbed_by_an_opaque_piece_percent": 46, "daylight_through_a_10_nm_film_percent": 30, "width_of_hyperbolic_range_eV": 0.0, "absorption_of_a_small_sphere_in_water_um2_per_um3": {"400 to 700 nm": 18, "700 to 1350 nm": 6.5}, "mean_interband_ε2_from_800_to_2500_nm": 35}, "ground_state": {"method": "r²SCAN", "program": "dft", "energy_above_hull_meV_per_atom": 58, "magnetic_order": "none"}, "notes_on_the_results": {"notes": ["The free electrons' plasma energy is 1.47 eV (1.5 along a, 1.5 along b and 1.4 along c). The mean ε₁ first rises through zero at 0.70 eV, but with an ε₂ of 47 that is too damped to count as a plasmon. The lowest zero that is sharp, or has little loss, is the plasmon at 12.86 eV.", "The mean ε₂ of the transitions between bands is already over 1 at 0.3 eV, the lowest energy that is looked at, so no onset is given. A clear window, in which it stays under 1 just above the plasmon, is looked for only where the plasmon lies under 5 eV.", "At 633 nm, by axis, ε is 4.1 + 14i along a, −0.34 + 15i along b and −2.2 + 15i along c. Depending on the polarisation, it reflects 44% along a, 49% along b and 52% along c, a contrast of 8 points.", "The absorption of a small sphere of it in water has no strong, clear peak between 0.5 and 5 eV, but rises to 85 μm² per μm³ by 5 eV. The sphere's plasmon needs ε₁ near −3.5 and a small ε₂.", "From 1.29 eV to 2.22 eV, ε₁ is negative for one polarisation and positive for another, and that is the widest of several such stretches. But to count as hyperbolic it has to be larger in size than ε₂ in both, and no such range is 0.05 eV wide. Within that stretch it comes nearest at 1.56 eV, where ε is 3.9 + 15i along a, −1.3 + 19i along b and −5.2 + 21i along c."]}, "run_times": {"this_property": ["r²SCAN single point with independent-particle optics (18 atoms, 5×5×5 k-mesh, 329 bands, k·p interpolation between the k-points): 2.1 min on 16 vCPUs (Intel Xeon)."]}}